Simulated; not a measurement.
{"formula": "C2H3Cd2N3O5S", "space_group": "C2/c", "property": "spin–orbit splittings at the band edges", "method": {"name": "r²SCAN with spin–orbit coupling", "program": "dft", "known_error": "In our tests on 11 semiconductors with no atom heavier than tellurium, r²SCAN's split-off energies were typically 5% under the measured ones (in Carrier and Wei, arXiv:cond-mat/0403409), while its gaps are usually too narrow, and its spin splittings have had only one test against measurement (Sakano et al., arXiv:1205.3005)."}, "notes": ["The bands, and so the gap, were made self-consistent with spin–orbit coupling, with no atom moved.", "The crystal has an inversion, which with time reversal keeps every level twofold, so no band's spins are split.", "Coordinates of k are in the reciprocal axes of the conventional cell.", "The remaining notes are on the crystal's structure and ground state.", "The gap in r²SCAN+rVV10 is typically 20 to 30% too narrow, by our tests."], "values": {"r²SCAN_gap_without_the_coupling_eV": 4.31, "r²SCAN_gap_with_the_coupling_eV": 4.31, "valence_top_at": "zone-boundary point k = (0.5, 0.5, 0)", "conduction_bottom_at": "Γ", "valence_spin_splitting_meV": 0, "valence_spin_splitting_coefficient_α_eV_Å": 0, "conduction_spin_splitting_meV": 0, "conduction_spin_splitting_coefficient_α_eV_Å": 0}, "structure": {"cell": {"a": 18.798, "b": 6.75, "c": 12.199, "beta": 110.74}, "sites": [["Cd", "8f", 0.0417, 0.1477, 0.3988], ["Cd", "8f", 0.1083, 0.4881, 0.7151], ["C", "8f", 0.221, 0.0668, 0.5571], ["C", "8f", 0.2285, 0.1617, 0.7252], ["O", "8f", 0.0186, 0.1703, 0.9555], ["O", "8f", 0.0213, 0.4966, 0.3862], ["O", "8f", 0.0738, 0.1914, 0.2386], ["O", "8f", 0.1032, 0.2519, 0.853], ["O", "8f", 0.1292, 0.381, 0.0488], ["N", "8f", 0.1545, 0.1488, 0.5453], ["N", "8f", 0.1593, 0.2102, 0.6545], ["N", "8f", 0.2304, 0.427, 0.3313], ["H", "8f", 0.1086, 0.0919, 0.231], ["H", "8f", 0.2339, 0.002, 0.4854], ["H", "8f", 0.25, 0.1927, 0.8179], ["S", "8f", 0.0696, 0.3261, 0.9378]], "relaxed_in": "r²SCAN+rVV10", "starting_structure": "a measured one from the Crystallography Open Database"}, "ground_state": {"method": "r²SCAN+rVV10", "program": "dft", "energy_above_hull_meV_per_atom": 175, "magnetic_order": "none"}, "notes_on_the_results": {"notes": ["Without the coupling, neither edge is a threefold level that lies clear of the other bands, so no split-off energy is given."]}, "run_times": {"this_property": ["r²SCAN single point, 2 runs (64 atoms): 9 s (16 k-points) and 21 s (60 k-points) on 16 vCPUs (AMD EPYC).", "r²SCAN single point with band energies, 2 runs (64 atoms, 16 k-points): 22 s (bands at 27 k-points) and 33 s (bands at 50 k-points) on 16 vCPUs (AMD EPYC).", "r²SCAN+SOC single point with band energies (64 atoms, 16 k-points, with a search for the band edges over many further k-points): 59 s on 16 vCPUs (AMD EPYC).", "Together these used 38 vCPU-minutes."]}}